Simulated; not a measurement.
{"formula": "Sr2CoScO6", "space_group": "C2/m", "property": "magnetic ground state among collinear orders", "method": {"name": "r²SCAN+U (U = 2.3 eV on Co)", "program": "dft", "known_error": "On oxides and halides with a U in our tests, it told rightly whether a magnet has a net moment or is an antiferromagnet in 158 of 184, missed measured ordered moments by 0.3 μB on average, and gave an order to 10 of 11 that really have none. Its competing phases and elements may have used any of our builds. Put on one zero, their energies agreed within 0.13 meV per atom in nine of ten, but about one magnetic run in fifty ended in another state."}, "notes": ["The moments are spins alone, and a site's is that within a sphere whose radius is about 0.4 of its atom's shortest bond.", "A label such as Co1 counts that element's sites, in the structure's order.", "With a U, an order of the d orbitals can distort a crystal far more than it really does."], "caution": "Some of these results are doubtful; see the notes after them.", "structure": {"cell": {"a": 9.575, "b": 5.515, "c": 9.579, "beta": 109.6}, "sites": [["Sr", "4i", 0.1255, 0, 0.3728], ["Sr", "4i", 0.3752, 0, 0.1231], ["Co", "2a", 0, 0, 0], ["Co", "2d", 0, 0.5, 0.5], ["Sc", "4i", 0.2511, 0, 0.7528], ["O", "4i", 0.1172, 0, 0.8795], ["O", "4i", 0.3792, 0, 0.6169], ["O", "8j", 0.1168, 0.2652, 0.618], ["O", "8j", 0.1197, 0.2381, 0.1192]], "relaxed_in": "r²SCAN+U (U = 2.3 eV on Co)", "starting_structure": "a calculated one from the Alexandria database"}, "values": {"magnetic_order": "ferromagnetic", "kind_of_order_is_decided_in_this_method": false, "net_moment_μB_per_formula_unit": 2.0, "magnetisation_T": 0.2, "site_moments_μB": {"Co1": 0.9, "Co2": 1.53, "O4": 0.11, "O3": 0.12, "O1": 0.11, "O2": 0.07}, "spin_polarisation_at_fermi_level_percent": -99, "whole_band_gap_of_the_insulating_spin_eV": 1.37, "list_of_orders_from_another_structure_or_filling": [{"order": "parallel spins", "energy_meV_per_magnetic_atom": 0}, {"order": "spins opposed in 2/3 of the Co–Co pairs at 5.52 Å (1.6 μB on Co)", "energy_meV_per_magnetic_atom": 3.2}, {"order": "spins opposed in half of the Co–Co pairs at 5.52 Å", "energy_meV_per_magnetic_atom": 12.3}, {"order": "no moments", "energy_meV_per_magnetic_atom": 643}]}, "ground_state": {"method": "r²SCAN+U", "program": "dft", "energy_above_hull_meV_per_atom": 46}, "notes_on_the_results": {"notes": ["By their coarse meshes of k-points, the list's energies can be several meV off.", "The runs in the list of orders had another structure, spin state or filling of the orbitals than the ground state, so their energies don't measure the coupling of its spins.", "The polarisation is averaged over about 0.1 eV, and is negative since it favours the minority spin.", "The crystal's structure is within 0.1 Å of space group Fm-3m.", "The crystal's relaxation began in space group Fm-3m with 10 atoms in the primitive cell, and didn't keep that symmetry.", "The magnetic order is undecided, since an order that lay near or below parallel spins in rougher runs has no final run on this structure. The values are for the lowest that has one.", "This is the lowest state found from nine collinear starts. The list's distances and energies, per Co, are from rougher runs with fewer k-points, on the structure to which parallel spins first relaxed. With the two compared states relaxed and with the full k-points, the best other state (spins opposed in half of the pairs at 5.52 Å) lies 14.3 meV per Co higher.", "Parallel spins gain 34 meV per Co on leaving the crystal's symmetry, under which the electrons share a degenerate level's orbitals equally. That comes from filling some of those orbitals rather than others, together with the distortion, and mostly from the filling if the atoms hardly move.", "Another order, which lay 3.2 meV per Co above parallel spins in the rougher runs, has no final run on this state's structure. So their lead may be smaller.", "The electrons with a U may settle in several states, and this is the lowest that a search found in this cell. The orbitals with a U have less symmetry than the starting structure, and the atoms were free to follow. A run that starts from free atoms' orbitals, with high parallel spins, ends instead in another metallic state. That lies 20 meV per atom above the lowest state that a search of the orbitals finds, with both on a starting guess that a learned potential had relaxed and DFT hadn't.", "It is a half-metal, with its gap in the majority spin.", "The crystal comes out as a metal with its U, which suits insulators: a U favours moments, and an order of charges or orbitals that would open a gap can be missed."]}}